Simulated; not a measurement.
{"formula": "Pd2SnO6", "space_group": "C2/m", "property": "Mössbauer parameters", "of": {"nucleus": "119Sn"}, "method": {"name": "r²SCAN+rVV10", "program": "dft", "known_error": "In our tests its isomer shifts missed 27 measured ones by 0.12 mm/s on average, and its splittings were typically a quarter off, and too large for tin(II)."}, "notes": ["The parameters are for atoms at rest. Velocities are for the γ ray of 23.87 keV. The splitting has the sign of eQVzz, for the excited level's tabulated quadrupole moment Q of −132 mb (Stone, IAEA, INDC(NDS)-0833, 2021).", "The isomer shift is against CaSnO₃ or SnO₂, from the density at the nucleus by a straight line that is fitted to the measured shifts of 27 sites. How well it ranks similar crystals hasn't been tested.", "Spin–orbit coupling is left out, which can move the gradients at and beside Sn. In our tests it moved some heavy elements' by next to nothing, and Bi's in Bi₂Se₃ by over half.", "The remaining notes are on the crystal's structure and ground state.", "The gap of an oxide of Zn, Cd, In or tetravalent Sn in r²SCAN+rVV10 is often half the real one."], "structure": {"cell": {"a": 12.236, "b": 3.11, "c": 5.572, "beta": 93.13}, "sites": [["Pd", "4i", 0.3326, 0, 0.6604], ["Sn", "2a", 0, 0, 0], ["O", "4i", 0.1678, 0, 0.1101], ["O", "4i", 0.1716, 0, 0.5725], ["O", "4i", 0.4937, 0, 0.7544]], "relaxed_in": "r²SCAN+rVV10", "starting_structure": "a calculated one from the Alexandria database"}, "values": {"sites": {"Sn": {"isomer_shift_mm_per_s": 0.45, "quadrupole_splitting_mm_per_s": -1.33, "Vzz_1e21_V_per_m2": 16.0, "asymmetry": 0.06, "Vzz_axis": "at 67° to its shortest bond (to O)"}}}, "ground_state": {"method": "r²SCAN+rVV10", "program": "dft", "energy_above_hull_meV_per_atom": 102, "magnetic_order": "none"}, "notes_on_the_results": {"notes": ["By Löwdin's projections, Sn's valence shell holds 0.89 s and 1.45 p electrons, of which the p orbital along the axis of Vzz holds 0.44 electrons, and the two across it 0.50 each on average. These counts move charge from anions to cations, so they compare only between sites with like neighbours, and to about 0.03 electron. In our tests an imbalance of under 0.2 electron followed the gradient poorly. In a few test crystals an s electron was worth about +3.6 mm/s of shift, and a p electron −0.4."]}, "run_times": {"this_property": ["r²SCAN+rVV10 single point with electric field gradients (9 atoms, 360 k-points): 16 s on 4 vCPUs (AMD EPYC).", "r²SCAN+rVV10 single point (9 atoms, 360 k-points): 22 s on 4 vCPUs (AMD EPYC).", "Together these used 2.5 vCPU-minutes."]}}